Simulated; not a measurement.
{"formula": "ReF6", "space_group": "Pnma", "property": "relaxed structure and formation energy", "method": {"name": "r²SCAN+rVV10", "program": "dft", "known_error": "On crystals of molecules or chains in our tests, it missed measured formation enthalpies by 0.07 eV per atom and volumes by 3% on average; but in 131 F-rich crystals, r²SCAN+rVV10, mostly without a U, made every volume smaller than the measured one, by 6% on average. Its competing phases and elements may have used any of our builds. Put on one zero, their energies agreed within 0.13 meV per atom in nine of ten, but about one magnetic run in fifty ended in another state."}, "notes": ["The values with spin–orbit coupling rest on a further run, with no atom moved and the spins started along c. All the others leave it out.", "The hull is built from a list of measured and predicted phases of these elements, in the same method. Most of those were relaxed by a learned potential and then loosely by DFT, which in a few left the potential's cell as it was.", "In our tests the cohesive energies of 22 transition metals missed by 0.4 eV per atom on average, and a compound carries its elements' errors in proportion.", "The cohesive energy is relative to free atoms, and not to free molecules.", "A label such as F1 counts that element's sites, in the structure's order.", "The formation energy is relative to hcp Re and F₂ molecules.", "Without a U, the gap in r²SCAN+rVV10 of a compound with moments on an open d shell can be several times too narrow.", "The magnetic orders were compared without spin–orbit coupling, which is strong on Re, and can change which is lowest.", "r²SCAN+rVV10 can choose the wrong magnetic order, or give one to a crystal that really has none."], "caution": "Some of these results are doubtful; see the notes after them.", "structure": {"cell": {"a": 9.196, "b": 8.463, "c": 4.797}, "sites": [["Re", "4c", 0.1275, 0.25, 0.0876], ["F", "4c", 0.0073, 0.25, 0.7793], ["F", "4c", 0.248, 0.25, 0.3964], ["F", "8d", 0.0139, 0.0941, 0.2389], ["F", "8d", 0.2413, 0.0938, 0.9386]], "relaxed_in": "r²SCAN+rVV10", "before_relaxation": {"source": "a calculated one from the Materials Cloud three-dimensional crystals database, as copied in the data set Massive Atomic Diversity", "space_group": "Pnma", "cell": {"a": 10.004, "b": 9.095, "c": 5.29}, "sites": [["Re", "4c", 0.1296, 0.25, 0.0776], ["F", "4c", 0.0234, 0.25, 0.7924], ["F", "4c", 0.2361, 0.25, 0.3628], ["F", "8d", 0.0229, 0.1068, 0.2198], ["F", "8d", 0.236, 0.1064, 0.9359]]}}, "values": {"formation_energy_eV_per_atom": -2.356, "energy_above_hull_meV_per_atom": 0, "cohesive_energy_eV_per_atom": 4.26, "band_gap_eV": 0.34, "gap_is_direct": false, "least_direct_gap_eV": 0.37, "density_g_per_cm3": 5.34, "volume_Å3_per_atom": 13.33, "magnetic_order": "ferromagnetic", "kind_of_order_is_decided_in_this_method": false, "net_moment_μB_per_formula_unit": 1.0, "formation_energy_with_spin_orbit_eV_per_atom": -2.353, "band_gap_with_spin_orbit_eV": 0.29, "dimensions_of_bonding": 0, "is_polar": false, "nearest_neighbours_Å": {"Re–F": 1.83}, "neighbours": {"Re": "6 F (4 at 1.83 and 2 at 1.85 Å) [ReF₆ octahedron]", "F1": "1 Re at 1.85 Å", "F2": "1 Re at 1.85 Å", "F3": "1 Re at 1.83 Å", "F4": "1 Re at 1.83 Å"}, "lowest_mixture_of_other_formulas": [{"formula": "ReF7", "space_group": "P-1", "share_of_atoms": 0.571, "formation_energy_eV_per_atom": -2.267, "structure_is_from": "the Materials Project"}, {"formula": "ReF5", "space_group": "C2/c", "share_of_atoms": 0.429, "formation_energy_eV_per_atom": -2.305, "structure_is_from": "Alexandria"}], "energy_above_that_mixture_meV_per_atom": -73}, "measured": ["Measured on ReF6 (cubic, Im-3m): density 4.06 g/cm³ (crystalline solid).", "Measured on ReF6 (cubic, Im-3m): density 4.06 g/cm³."], "notes_on_the_results": {"notes": ["DFT reaches this structure both by itself and after a learned potential has taken the relaxation's first steps. No distortion of lower symmetry was looked for, except any that an order of spins or orbitals brings, so the crystal may be unstable against one.", "The lowest orders that were compared lie within 1 meV per magnetic atom of each other, so in this method the crystal would order only below about 10 K, if at all, unless other pairs of spins couple more strongly.", "The strongest bonds, judged by their lengths, form separate ReF₆ groups, and the shortest contact between those is F–F at 2.80 Å.", "Another structure of this formula, one built by analogy with a form of ReCl₆, in space group R-3, is level with the crystal, and has nearly the same volume.", "The magnetic order is undecided, since the lowest states are too close to rank with confidence.", "The gap depends on the order: in r²SCAN+rVV10 and on the same k-points, another state, with opposed spins and no net moment, has a gap that is 0.06 eV wider.", "The band gap is indirect, from a point near k = (0, 0, 0.32) to Γ. Both edges of the gap belong to the majority spin. The least direct gap within one spin lies at a point near k = (0, 0, 0.13). Here k is in the reciprocal axes of the conventional cell.", "Spin–orbit coupling changes the gap by at most a third, and on average narrows the direct gaps by under a third of the least one, so the bands are taken not to be inverted by it."]}, "run_times": {"relaxation_and_ground_state": ["The learned potential PET-MAD, first guess at the structure, which DFT may not use (28 atoms): 18 s on 4 vCPUs (AMD EPYC).", "r²SCAN+rVV10 single point, 2 runs (28 atoms): 12 s (54 k-points, light settings) and 24 s (24 k-points, spin-polarised) on 4 vCPUs (AMD EPYC).", "r²SCAN+rVV10 single point, 24 runs (spin-polarised): from 8 s (28 atoms, 54 k-points, light settings) to 37 s (56 atoms, 36 k-points, light settings) on 16 vCPUs (AMD EPYC), summing to 7.0 min.", "r²SCAN+rVV10 relaxation, 6 runs (spin-polarised): from 9 s (28 atoms, 24 k-points, 2 steps) to 78 s (28 atoms, 54 k-points, 17 steps) on 16 vCPUs (AMD EPYC), summing to 3.4 min.", "r²SCAN+rVV10 single point with band energies, 3 runs (28 atoms, spin-polarised): from 18 s (32 k-points, bands at 17 k-points) to 30 s (120 k-points, bands at 89 k-points) on 16 vCPUs (AMD EPYC), summing to 76 s.", "r²SCAN+rVV10+SOC single point with band energies, 2 runs (28 atoms, 32 k-points): 37 s (bands at 17 k-points) and 50 s (with a search for the band edges over many further k-points) on 16 vCPUs (AMD EPYC).", "Together these used 3.6 vCPU-hours."]}}